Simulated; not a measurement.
{"formula": "C10H15Cl2N3Zn", "space_group": "P-1", "property": "relaxed structure and formation energy", "method": {"name": "r²SCAN+rVV10", "program": "dft", "known_error": "On molecular and organic crystals with hydrogen in our tests, none with a Hubbard U, it put 14 formation energies 0.1 eV per atom below their measured enthalpies, and made volumes 5% too small, on average. Its competing phases and elements may have used any of our builds. Put on one zero, their energies agreed within 0.13 meV per atom in nine of ten, but about one magnetic run in fifty ended in another state."}, "notes": ["The hull is built from a list of measured and predicted phases of these elements, in the same method. Most of those were relaxed by a learned potential and then loosely by DFT, which in a few left the potential's cell as it was.", "The formation energy leaves out zero-point energy, which matters with so much hydrogen.", "The cohesive energy is relative to free atoms, and not to free molecules.", "An organic compound can lie far above the hull and still keep, since its bonds change only over high barriers.", "The groups are judged by their atoms' distances, and leave out bonds to metals.", "A label such as N1 counts that element's sites, in the structure's order.", "The formation energy is relative to N₂ molecules, H₂ molecules, hcp Zn, graphite and Cl₂ molecules.", "Our list of phases has no other structure of this formula, so none was compared.", "In a crystal of molecules, the gap in r²SCAN+rVV10 was typically 35 to 45% narrower than by G₀W₀ in our tests."], "structure": {"cell": {"a": 7.21, "b": 7.884, "c": 11.477, "alpha": 99.54, "beta": 103.96, "gamma": 100.07}, "sites": [["N", "2i", -0.0054, 0.1935, 0.2202], ["N", "2i", 0.0897, 0.931, 0.3145], ["N", "2i", 0.2836, 0.3179, 0.1208], ["H", "2i", 0.0855, 0.5935, 0.456], ["H", "2i", 0.045, 0.1645, 0.9731], ["H", "2i", 0.0969, 0.5665, 0.7825], ["H", "2i", 0.1205, 0.7009, 0.9272], ["H", "2i", 0.1696, 0.5498, 0.1216], ["H", "2i", 0.1844, 0.3474, 0.9368], ["H", "2i", 0.2482, 0.3489, 0.5401], ["H", "2i", 0.2628, 0.4995, 0.2663], ["H", "2i", 0.2652, 0.8422, 0.7271], ["H", "2i", 0.2914, 0.7824, 0.3612], ["H", "2i", 0.2822, 0.1576, 0.9563], ["H", "2i", 0.3494, 0.0985, 0.6276], ["H", "2i", 0.4389, 0.6823, 0.903], ["H", "2i", 0.4403, 0.5518, 0.7607], ["H", "2i", 0.4956, 0.5265, 0.1013], ["Zn", "2i", 0.2595, 0.1127, 0.2335], ["C", "2i", 0.0266, 0.6543, 0.8324], ["C", "2i", 0.0297, 0.6963, 0.4163], ["C", "2i", 0.0851, 0.0345, 0.6813], ["C", "2i", 0.1301, 0.8833, 0.7327], ["C", "2i", 0.1469, 0.8014, 0.3633], ["C", "2i", 0.1524, 0.2711, 0.5809], ["C", "2i", 0.1773, 0.4419, 0.1709], ["C", "2i", 0.193, 0.2426, 0.9891], ["C", "2i", 0.2107, 0.1322, 0.6298], ["C", "2i", 0.4877, 0.4088, 0.1408], ["Cl", "2i", 0.3699, 0.907, 0.1224], ["Cl", "2i", 0.4943, 0.2631, 0.4081]], "relaxed_in": "r²SCAN+rVV10", "before_relaxation": {"source": "a measured one from the Crystallography Open Database", "space_group": "P-1", "cell": {"a": 7.298, "b": 8.003, "c": 11.985, "alpha": 100.18, "beta": 101.95, "gamma": 100.86}, "sites": [["N", "2i", 0.0004, 0.1791, 0.2248], ["N", "2i", 0.0966, 0.9286, 0.3217], ["N", "2i", 0.2829, 0.3093, 0.1251], ["H", "2i", 0.0725, 0.6167, 0.4563], ["H", "2i", 0.0749, 0.1614, 0.9874], ["H", "2i", 0.0904, 0.6006, 0.7857], ["H", "2i", 0.1056, 0.7177, 0.909], ["H", "2i", 0.1562, 0.5114, 0.1226], ["H", "2i", 0.1959, 0.3239, 0.9577], ["H", "2i", 0.2342, 0.3405, 0.549], ["H", "2i", 0.2379, 0.4896, 0.2498], ["H", "2i", 0.2414, 0.871, 0.7358], ["H", "2i", 0.2737, 0.7883, 0.3753], ["H", "2i", 0.2827, 0.1616, 0.9713], ["H", "2i", 0.328, 0.1209, 0.6333], ["H", "2i", 0.4452, 0.6654, 0.8918], ["H", "2i", 0.4587, 0.5489, 0.7754], ["H", "2i", 0.4814, 0.5062, 0.1055], ["Zn", "2i", 0.2669, 0.1091, 0.2377], ["C", "2i", 0.0266, 0.6749, 0.8295], ["C", "2i", 0.0307, 0.7026, 0.4217], ["C", "2i", 0.0806, 0.0448, 0.6799], ["C", "2i", 0.1241, 0.9017, 0.7331], ["C", "2i", 0.1505, 0.8058, 0.3726], ["C", "2i", 0.1508, 0.2717, 0.5809], ["C", "2i", 0.1702, 0.4266, 0.1706], ["C", "2i", 0.2021, 0.2323, 0.9995], ["C", "2i", 0.2067, 0.1424, 0.6316], ["C", "2i", 0.4826, 0.409, 0.1424], ["Cl", "2i", 0.3612, 0.8999, 0.1263], ["Cl", "2i", 0.4955, 0.262, 0.3992]]}}, "values": {"formation_energy_eV_per_atom": -0.212, "energy_above_hull_meV_per_atom": 172, "cohesive_energy_eV_per_atom": 4.43, "band_gap_eV": 2.28, "gap_is_direct": true, "least_direct_gap_eV": 2.28, "density_g_per_cm3": 1.71, "volume_Å3_per_atom": 9.81, "magnetic_order": "none", "covalent_groups_of_non_metals_per_formula_unit": {"C10H15N3": 1}, "dimensions_of_bonding": 0, "is_polar": false, "nearest_neighbours_Å": {"H–C": 1.08, "N–C": 1.27, "N–Zn": 2.1, "Zn–Cl": 2.27}, "neighbours": {"N1": "2 C at 1.27 and 1.44 Å (124° apart) and 1 Zn at 2.10 Å", "N2": "2 C at 1.32 and 1.35 Å (119° apart) and 1 Zn at 2.19 Å", "N3": "3 C at 1.47 Å and 1 Zn at 2.24 Å", "H1, H2, H3, H4, H5, H6, H7, H8, H9, H10, H11, H12, H13, H14 and H15": "1 C at 1.08 to 1.10 Å", "Zn": "3 N (1 at 2.10, 1 at 2.19 and 1 at 2.24 Å) and 2 Cl at 2.27 Å", "C1 and C7": "2 H at 1.09 to 1.10 Å (108° apart), 1 N at 1.44 to 1.47 Å and 1 C at 1.52 Å (N–C–C 107 to 111°)", "C2, C6 and C9": "1 H at 1.08 to 1.09 Å and 2 C at 1.39 Å (C–C–C 118 to 119°)", "C3": "1 N at 1.35 Å and 2 C at 1.39 and 1.47 Å", "C4 and C5": "1 H at 1.08 to 1.09 Å, 1 N at 1.27 to 1.32 Å and 1 C at 1.39 to 1.47 Å (N–C–C 117 to 122°)", "C8 and C10": "3 H at 1.09 to 1.10 Å and 1 N at 1.47 Å", "Cl1 and Cl2": "1 Zn at 2.27 Å"}, "lowest_mixture_of_other_formulas": [{"formula": "C", "share_of_atoms": 0.274}, {"formula": "CH4", "space_group": "I-43m", "share_of_atoms": 0.242, "formation_energy_eV_per_atom": -0.258, "structure_is_from": "the Materials Project"}, {"formula": "Zn(NH3)2Cl2", "space_group": "Ima2", "share_of_atoms": 0.177, "formation_energy_eV_per_atom": -0.771, "structure_is_by_analogy": true}, {"formula": "Zn2(NH3)2(NH2)3Cl", "space_group": "P2_12_12", "share_of_atoms": 0.161, "formation_energy_eV_per_atom": -0.512, "structure_is_from": "OQMD"}, {"formula": "NH4Cl", "space_group": "P-43m", "share_of_atoms": 0.145, "formation_energy_eV_per_atom": -0.706, "structure_is_from": "the Materials Project"}], "energy_above_that_mixture_meV_per_atom": 172}, "measured": ["Measured at 295 K: a = 7.298 Å, b = 8.003 Å, c = 11.985 Å, α = 100.18°, β = 101.95° and γ = 100.86° (Sun, Acta Crystallographica E, 2005; COD 2205165). The relaxed volume is 7.2% smaller. In the measured cell, the relaxed fractional coordinates put every atom but H within 0.18 Å of its measured place, and every H within 0.35 Å. A measured place of H is often rough, above all where it was found with X-rays, which hardly see H and put it too near the atom that it is bonded to."], "notes_on_the_results": {"notes": ["DFT reaches this structure both by itself and after a learned potential has taken the relaxation's first steps. No distortion of lower symmetry was looked for, except any that an order of spins or orbitals brings, so the crystal may be unstable against one.", "Its volume ends 7% smaller than in the measured structure from which it began. The calculation leaves out thermal and zero-point expansion.", "The strongest bonds, judged by their lengths, form separate ZnC₁₀N₃H₁₅Cl₂ groups, and the shortest contact between those is H–H at 2.27 Å. Between atoms other than H it is C–C at 3.37 Å.", "No moments survive from a start with parallel spins.", "The band gap is direct, at the zone-boundary point k = (−0.5, 0.5, 0.5). The valence bands are as high at the zone-boundary point k = (0.5, −0.5, 0), to within 0.01 eV. Here k is in the reciprocal axes of the conventional cell."]}, "run_times": {"relaxation_and_ground_state": ["The learned potential PET-MAD, first guess at the structure, which DFT may not use (62 atoms): 38 s on 4 vCPUs (AMD EPYC).", "r²SCAN+rVV10 single point, 2 runs (62 atoms, 18 k-points, spin-polarised): 18 to 27 s each on 16 vCPUs (Intel Xeon).", "r²SCAN+rVV10 relaxation, 5 runs (62 atoms): from 19 s (18 k-points, 2 steps) to 63 s (18 k-points, 13 steps) on 16 vCPUs (Intel Xeon), summing to 3.1 min.", "r²SCAN+rVV10 single point with band energies, 3 runs (62 atoms, 18 k-points): from 20 s (bands at 30 k-points) to 43 s (bands at 46 k-points) on 16 vCPUs (Intel Xeon), summing to 98 s.", "Together these used 90 vCPU-minutes."]}}